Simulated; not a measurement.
{"material": "amorphous SiO₂/largely crystalline HfO₂ with an oxide layer of 75% Y and 25% Ga", "family": "dipole layers between amorphous silica and largely crystalline hafnia", "design": {"dopant": "Ga", "codopant": "Y", "share": 75}, "added_cations_1e14_per_cm2": {"Ga": 1.81, "Y": 5.44}, "method": "Learned potentials made this structure. NEP89 quenched the two films, and PET-MAD relaxed them, and then, with every mass set to 25 u, melted the middle of the stack at 5000 K, held it at 3200 K for 4.5 ps, cooled it to 1400 K in 9 ps and then to 100 K, and relaxed it. r²SCAN at 500 eV (PAW, Γ point, dipole correction) then relaxed it for up to 12 steps, towards 0.12 eV/Å. Atoms tagged 0 stayed where the potentials put them, and those tagged 2 moved as one body. The undoped stacks' and crystalline oxides' values were calculated beforehand in the DFT code, with the same PAW files. A threshold shift is the vacuum step of a blank, which is the same stack with a layer of HfO₂, less this stack's.", "check_against_measurements": "This method missed its check: for six elements, differences between mean shifts were 0.32 V off, where 0.25 was allowed and predicting no change gives 0.44. That supports a large change's direction, and not its size. The other quantities are unchecked. No measured shift was compared for Ga. Measured with Y alone, in other stacks: −0.14 V for 0.1 nm of its oxide, and −0.22 V for 0.7 nm (Zheng et al., IEEE Transactions on Electron Devices, 2022).", "limits": "There is no silicon channel, gate metal or fixed charge, and the layer was put at the interface by hand. The potentials have no explicit long-range electrostatics. PET-MAD's energies favour large dipoles more than r²SCAN's do, so it probably exaggerates differences between layers. The slab's free faces can set its gap. The melt's height is fixed by an assumed volume for each oxide, which the added thickness mostly repeats.", "note": "This is one small glass. Its step scatters from glass to glass by 0.6 to 1.2 V, depending on the layer, so only the mean of many is a prediction. A state's shares are as the DFT code divides it among the atoms, and another division would give other shares.", "zero_of_the_shifts": "The blank only adds HfO₂ to HfO₂, which should shift nothing, yet its vacuum step lies 0.26 ± 0.05 V from that of the stack with no layer, for an unknown cause. So the zero of these shifts is unsure by about that much, and those from the blank were mostly more negative than the measured ones. This layer's mean shift is negative from the blank and positive from the stack with no layer, so the calculation doesn't show which way it moves a threshold.", "threshold_shift_of_all_cells_V": {"mean": -0.229, "standard_error": 0.067, "cells": 128, "mean_from_the_stack_with_no_layer": 0.036}, "r2SCAN": {"vacuum_step_hafnia_less_silica_eV": -1.86, "slab_gap_eV": 3.889, "highest_filled_state_shares": {"O": 0.95, "Si": 0.01, "Hf": 0.0, "Y": 0.02, "Ga": 0.02}, "lowest_empty_state_shares": {"O": 0.39, "Si": 0.0, "Hf": 0.6, "Y": 0.0, "Ga": 0.0}, "threshold_shift_V": 0.267, "largest_force_left_eV_per_angstrom": 0.471, "dopants": {"Ga": {"effective_coordination_number": 4.12, "oxygen_bond_angstrom": 1.894, "share_of_its_oxygens_on_Si": 0.11, "share_of_its_oxygens_on_Hf": 0.78}, "Y": {"effective_coordination_number": 5.2, "oxygen_bond_angstrom": 2.238, "share_of_its_oxygens_on_Si": 0.48, "share_of_its_oxygens_on_Hf": 0.48}}, "Si_O_Si_bridges": 43, "oxygens_on_one_Si": 10, "O_O_bonds": 0}, "structure_from_the_learned_potentials": {"cell_angstrom": [10.5, 10.5, 29.0], "elements": "O O O Si O O Si O O Si Si Si O O Si Si O Si O Si O Si Si Si O O Si O Si O O O Si Si O O Si O O Si O O Si O O O O O O O O O O Si O Si Si O O Si O O O O O O O O Si O O O O O O O Hf Hf Hf Hf Hf Hf O Hf O Hf O O O O Hf O Hf O O O Hf O O Hf O O O O O O Hf Hf O O O O Hf Hf O O O O O O O O O O Hf O O O O O Hf Hf Hf Hf O Hf O Hf O O O O O Hf O Y O Y O O O Y O O O O Ga Y O Ga Y O O Y", "tags": "10010000100000111011110111110010001010000100001011110011000110000111010121122221211111121222112222112211111121212121211121222121221122221212122111111111111111111111", "positions_angstrom": [[1.443, 10.135, 12.839], [1.394, 6.51, 7.422], [8.62, 4.161, 5.164], [0.638, 6.408, 10.93], [8.257, 10.079, 8.704], [5.277, 7.773, 5.636], [3.845, 8.242, 6.204], [9.301, 0.424, 6.602], [4.9, 8.296, 10.185], [4.896, 7.31, 8.914], [1.675, 0.043, 8.79], [8.517, 4.153, 8.292], [9.757, 8.275, 7.335], [2.667, 0.768, 7.753], [8.053, 10.154, 10.34], [7.088, 2.349, 10.991], [3.113, 1.597, 12.279], [6.628, 7.547, 6.49], [4.405, 5.901, 9.584], [1.674, 0.898, 11.757], [4.078, 1.986, 9.883], [7.571, 5.815, 13.85], [4.367, 3.67, 6.207], [5.35, 8.993, 11.59], [7.628, 6.064, 12.153], [10.055, 5.286, 11.473], [8.454, 5.083, 11.202], [2.176, 8.221, 14.324], [2.022, 5.938, 6.039], [6.277, 7.185, 8.057], [6.527, 9.971, 10.978], [3.202, 4.806, 6.072], [3.911, 0.792, 6.742], [8.727, 9.536, 7.253], [6.505, 2.727, 9.516], [3.847, 7.892, 7.808], [0.938, 8.596, 13.276], [3.892, 2.138, 5.784], [4.679, 3.568, 7.796], [0.535, 7.675, 8.142], [0.061, 2.708, 6.333], [8.027, 3.54, 11.631], [7.195, 4.681, 5.834], [7.486, 8.92, 6.422], [1.434, 8.998, 8.386], [0.747, 5.16, 5.322], [10.079, 8.734, 14.103], [3.81, 9.864, 5.961], [0.064, 7.085, 9.578], [8.975, 9.253, 11.262], [6.099, 8.166, 12.799], [0.545, 1.975, 11.916], [7.202, 4.192, 7.372], [10.064, 4.243, 5.984], [6.036, 5.55, 14.298], [3.564, 5.53, 10.952], [5.148, 2.332, 8.725], [7.341, 6.294, 5.773], [0.371, 0.977, 8.588], [4.21, 2.45, 11.429], [2.002, 0.159, 10.356], [2.702, 7.331, 5.45], [9.688, 4.899, 7.435], [8.979, 2.593, 8.409], [5.714, 4.137, 5.356], [1.98, 5.595, 10.574], [3.931, 4.028, 11.453], [8.233, 5.049, 9.607], [9.943, 1.676, 7.457], [3.803, 6.484, 12.197], [5.21, 1.019, 7.738], [4.205, 9.679, 12.469], [10.09, 0.805, 23.836], [5.076, 6.767, 18.154], [10.094, 1.98, 19.825], [1.341, 3.198, 21.82], [3.094, 4.616, 22.301], [1.341, 1.953, 23.408], [8.347, 7.198, 23.411], [10.066, 5.607, 18.324], [6.593, 4.617, 22.301], [8.346, 2.975, 19.665], [6.608, 9.551, 20.192], [8.359, 8.169, 19.732], [2.406, 1.674, 15.054], [8.53, 1.099, 15.712], [8.011, 7.228, 14.566], [8.352, 8.447, 21.828], [2.914, 7.054, 19.389], [1.343, 5.726, 22.021], [10.094, 9.862, 22.314], [1.345, 8.448, 21.828], [1.404, 3.076, 19.6], [4.958, 4.26, 18.118], [10.097, 8.494, 23.79], [3.092, 8.496, 23.784], [8.342, 1.951, 23.406], [3.091, 3.248, 23.776], [1.386, 4.614, 18.121], [4.776, 2.883, 19.652], [10.092, 3.247, 23.781], [4.842, 0.478, 22.017], [10.037, 9.496, 20.249], [0.888, 7.537, 12.065], [3.152, 6.462, 16.279], [7.589, 9.856, 15.525], [6.659, 5.582, 18.562], [3.356, 5.566, 18.064], [4.844, 5.73, 22.013], [4.946, 9.494, 18.254], [6.59, 3.247, 23.772], [3.142, 4.315, 20.066], [3.091, 9.864, 22.31], [3.172, 0.177, 18.32], [3.097, 6.053, 23.829], [6.624, 4.326, 20.149], [8.345, 0.474, 22.022], [10.178, 7.034, 19.721], [10.025, 2.572, 15.462], [6.626, 1.795, 19.938], [3.092, 0.808, 23.832], [1.384, 9.56, 18.374], [1.34, 0.476, 22.023], [4.84, 3.204, 21.817], [6.592, 9.865, 22.309], [8.076, 1.562, 17.78], [6.594, 6.054, 23.828], [8.286, 6.828, 17.951], [8.348, 3.198, 21.82], [8.345, 5.727, 22.017], [6.549, 0.316, 18.558], [4.868, 8.136, 19.69], [4.841, 1.953, 23.402], [4.846, 7.2, 23.407], [10.093, 6.052, 23.833], [10.094, 4.613, 22.305], [8.253, 9.464, 18.208], [1.344, 7.199, 23.412], [4.867, 1.456, 18.096], [6.595, 8.496, 23.781], [3.178, 9.526, 20.152], [4.844, 8.452, 21.825], [6.59, 0.807, 23.83], [1.331, 8.258, 19.804], [8.608, 4.628, 14.128], [10.1, 0.317, 18.491], [6.68, 7.007, 20.024], [4.552, 6.975, 14.02], [8.38, 1.18, 13.744], [1.452, 1.7, 17.88], [10.166, 0.084, 16.271], [9.019, 8.272, 16.172], [8.39, 4.347, 18.161], [2.968, 9.62, 16.416], [3.024, 1.774, 19.806], [0.447, 7.243, 17.014], [0.981, 1.667, 16.066], [8.024, 9.247, 13.249], [5.754, 2.156, 11.925], [2.04, 7.964, 16.242], [9.631, 2.906, 13.276], [8.202, 1.222, 10.786], [10.11, 4.439, 20.09], [3.228, 10.445, 14.27]]}, "structure_after_r2SCAN": {"cell_angstrom": [10.5, 10.5, 29.0], "elements": "O O O Si O O Si O O Si Si Si O O Si Si O Si O Si O Si Si Si O O Si O Si O O O Si Si O O Si O O Si O O Si O O O O O O O O O O Si O Si Si O O Si O O O O O O O O Si O O O O O O O Hf Hf Hf Hf Hf Hf O Hf O Hf O O O O Hf O Hf O O O Hf O O Hf O O O O O O Hf Hf O O O O Hf Hf O O O O O O O O O O Hf O O O O O Hf Hf Hf Hf O Hf O Hf O O O O O Hf O Y O Y O O O Y O O O O Ga Y O Ga Y O O Y", "tags": "10010000100000111011110111110010001010000100001011110011000110000111010121122221211111121222112222112211111121212121211121222121221122221212122111111111111111111111", "positions_angstrom": [[1.584, 10.118, 12.82], [1.394, 6.51, 7.422], [8.62, 4.161, 5.164], [0.742, 6.363, 10.894], [8.257, 10.079, 8.704], [5.277, 7.773, 5.636], [3.845, 8.242, 6.204], [9.301, 0.424, 6.602], [5.021, 8.304, 10.155], [4.896, 7.31, 8.914], [1.675, 0.043, 8.79], [8.517, 4.153, 8.292], [9.757, 8.275, 7.335], [2.667, 0.768, 7.753], [8.206, 10.185, 10.329], [7.135, 2.365, 10.967], [3.132, 1.652, 12.26], [6.628, 7.547, 6.49], [4.455, 5.908, 9.606], [1.769, 0.873, 11.722], [4.103, 1.999, 9.898], [7.77, 5.744, 13.788], [4.367, 3.67, 6.207], [5.459, 9.017, 11.53], [7.814, 6.108, 12.128], [10.164, 5.218, 11.42], [8.557, 5.069, 11.166], [2.362, 8.159, 14.231], [2.022, 5.938, 6.039], [6.277, 7.185, 8.057], [6.749, 9.89, 11.032], [3.202, 4.806, 6.072], [3.911, 0.792, 6.742], [8.727, 9.536, 7.253], [6.524, 2.729, 9.505], [3.847, 7.892, 7.808], [1.133, 8.564, 13.206], [3.892, 2.138, 5.784], [4.679, 3.568, 7.796], [0.535, 7.675, 8.142], [0.061, 2.708, 6.333], [8.075, 3.555, 11.647], [7.195, 4.681, 5.834], [7.486, 8.92, 6.422], [1.434, 8.998, 8.386], [0.747, 5.16, 5.322], [10.221, 8.632, 13.974], [3.81, 9.864, 5.961], [0.107, 7.042, 9.574], [9.198, 9.324, 11.23], [6.102, 8.27, 12.86], [0.609, 1.929, 11.823], [7.202, 4.192, 7.372], [10.064, 4.243, 5.984], [6.281, 5.271, 14.161], [3.669, 5.534, 10.998], [5.148, 2.332, 8.725], [7.341, 6.294, 5.773], [0.371, 0.977, 8.588], [4.276, 2.452, 11.441], [2.061, 0.122, 10.334], [2.702, 7.331, 5.45], [9.688, 4.899, 7.435], [8.979, 2.593, 8.409], [5.714, 4.137, 5.356], [2.089, 5.555, 10.6], [4.061, 4.035, 11.48], [8.249, 5.054, 9.6], [9.943, 1.676, 7.457], [3.955, 6.482, 12.239], [5.21, 1.019, 7.738], [4.296, 9.896, 12.123], [11.158, 0.142, 23.39], [6.077, 6.138, 17.709], [11.159, 1.309, 19.518], [2.408, 2.535, 21.374], [4.161, 3.952, 21.855], [2.408, 1.29, 22.962], [9.414, 6.534, 22.965], [11.029, 5.0, 17.768], [7.66, 3.953, 21.854], [9.417, 2.319, 19.235], [7.683, 8.884, 19.686], [9.385, 7.497, 19.321], [3.351, 1.68, 14.988], [9.558, 0.714, 15.5], [8.002, 7.21, 14.498], [9.42, 7.784, 21.382], [3.972, 6.375, 19.07], [2.41, 5.063, 21.574], [11.161, 9.198, 21.868], [2.412, 7.784, 21.381], [2.423, 2.489, 19.194], [5.947, 3.634, 17.682], [11.164, 7.831, 23.344], [4.16, 7.832, 23.338], [9.41, 1.287, 22.96], [4.158, 2.585, 23.33], [2.379, 4.042, 17.636], [5.844, 2.214, 19.178], [11.159, 2.583, 23.335], [5.909, -0.186, 21.571], [11.179, 8.838, 19.815], [1.024, 7.51, 12.0], [3.828, 6.223, 16.097], [8.178, 9.754, 15.836], [7.63, 4.908, 18.16], [4.333, 4.976, 17.66], [5.911, 5.067, 21.566], [5.978, 8.837, 17.806], [7.657, 2.584, 23.326], [4.168, 3.7, 19.617], [4.158, 9.201, 21.864], [4.312, -0.427, 17.801], [4.164, 5.39, 23.383], [7.654, 3.653, 19.732], [9.412, -0.19, 21.575], [11.24, 6.384, 19.202], [10.754, 2.448, 15.233], [7.658, 1.141, 19.398], [4.159, 0.144, 23.386], [2.401, 8.701, 17.73], [2.407, -0.188, 21.577], [5.907, 2.54, 21.371], [7.659, 9.201, 21.863], [9.323, 1.003, 17.544], [7.661, 5.39, 23.382], [9.167, 6.205, 17.583], [9.415, 2.535, 21.373], [9.412, 5.063, 21.571], [7.632, -0.368, 17.933], [5.915, 7.491, 19.254], [5.908, 1.29, 22.956], [5.913, 6.536, 22.961], [11.16, 5.388, 23.387], [11.161, 3.95, 21.859], [9.444, 8.811, 17.828], [2.411, 6.535, 22.966], [5.933, 0.812, 17.566], [7.662, 7.832, 23.335], [4.158, 8.897, 19.665], [5.911, 7.789, 21.379], [7.657, 0.144, 23.384], [2.384, 7.583, 19.39], [8.952, 4.716, 14.129], [11.223, -0.282, 18.09], [7.672, 6.338, 19.634], [4.871, 6.802, 14.076], [8.855, 0.963, 13.703], [2.395, 1.196, 17.553], [11.309, -0.135, 15.816], [9.565, 7.682, 15.893], [9.379, 3.726, 17.732], [4.046, 9.222, 15.928], [4.109, 1.144, 19.321], [1.032, 6.584, 16.428], [1.822, 1.675, 15.826], [8.175, 9.186, 13.154], [5.826, 2.13, 11.917], [2.613, 7.667, 16.062], [9.814, 2.901, 13.191], [8.27, 1.261, 10.77], [11.156, 3.791, 19.631], [3.582, 10.324, 14.067]]}, "run_times": ["melt and quench of 2 cells with the learned potential PET-MAD, 64 runs (164 atoms): 2,831 to 5,038 s each on 4 vCPUs (AMD EPYC, Intel Xeon).", "r²SCAN relaxation, 128 runs (164 atoms): 103 to 878 s each on 16 vCPUs (AMD EPYC, Intel Xeon).", "HSE06 single point, 4 runs (164 atoms): 434 to 702 s each on 16 vCPUs (AMD EPYC, Intel Xeon)."]}